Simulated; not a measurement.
{"formula": "TmFe2Ge2", "space_group": "I4/mmm", "property": "magnetic moments under pressure", "method": {"name": "r²SCAN, from cells of slightly less and more volume with the shape and atoms relaxed, at 0 K", "program": "our DFT code", "known_error": "In our tests of r²SCAN on three strongly magnetic metals, the net moment's fall with pressure was within 12% of the measured one in two of them, but three times too small in YFe₂, and in 29 crystals whose d ln m/d ln V was 1 or more, another meta-GGA found no magnetic order in half, and typically differed by a factor of two in the rest; none of those tests used our PAW files with 4f in the core."}, "notes": ["The remaining notes are on the crystal's structure and ground state.", "Tm is calculated as trivalent, with its 4f electrons held in the core, so their moment and levels are left out. Its PAW file is pslibrary's, regenerated with an added f projector that was set by agreement with VASP.", "r²SCAN can give a metal moments that are too large, or that the real one lacks, and can choose the wrong order."], "structure": {"cell": {"a": 3.876, "c": 10.846}, "sites": [["Tm", "2a", 0, 0, 0], ["Fe", "4d", 0, 0.5, 0.25], ["Ge", "4e", 0, 0, 0.3871]], "relaxed_in": "r²SCAN", "starting_structure": "a calculated one from the Materials Project"}, "values": {"log_moment_slope_with_log_volume": 0.57, "hydrostatic_bulk_modulus_GPa": 119}, "ground_state": {"method": "r²SCAN", "program": "our DFT code", "energy_above_hull_meV_per_atom": 0, "magnetic_order_without_4f_moments": "ferromagnetic"}, "notes_on_the_results": {"notes": ["With 2% less and more volume (steps of 0.02 in ln V), and the shape and atoms relaxed, in the same magnetic order, the pressure changes by +2.49 and −2.27 GPa, which is a bulk modulus of 119 GPa. Each 1% of volume changes a by 0.34% and c by 0.32%.", "The integral of the spin density's size, which is 1.24 μB per atom, changes by −1.15% when squeezed and by +1.13% when stretched, so d ln m/d ln V is 0.57. The net moment changes by −0.039 and +0.039 μB per formula unit."]}, "run_times": {"this_property": ["Our DFT code, r²SCAN relaxation in a fixed cell, 5 runs (5 atoms, 1,125 k-points, spin-polarised): from 9 s (2 steps) to 13 s (3 steps) on 16 vCPUs (AMD EPYC), summing to 55 s."]}}